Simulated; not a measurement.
{"formula": "RbMgF3", "space_group": "Pm-3m", "property": "spin–orbit splittings at the band edges", "method": {"name": "r²SCAN with spin–orbit coupling", "program": "dft", "known_error": "In our tests on 11 semiconductors with no atom heavier than tellurium, r²SCAN's split-off energies were typically 5% under the measured ones (in Carrier and Wei, arXiv:cond-mat/0403409), while its gaps are usually too narrow, and its spin splittings have had only one test against measurement (Sakano et al., arXiv:1205.3005)."}, "notes": ["The bands, and so the gap, were made self-consistent with spin–orbit coupling, with no atom moved.", "The crystal has an inversion, which with time reversal keeps every level twofold, so no band's spins are split.", "The remaining notes are on the crystal's structure and ground state.", "The gap of a halide in r²SCAN is typically 25 to 35% too narrow, by our tests."], "structure": {"cell": {"a": 4.06}, "sites": [["Rb", "1a", 0, 0, 0], ["Mg", "1b", 0.5, 0.5, 0.5], ["F", "3c", 0, 0.5, 0.5]], "relaxed_in": "r²SCAN", "starting_structure": "a calculated one from the Materials Project"}, "values": {"r²SCAN_gap_without_the_coupling_eV": 8.32, "r²SCAN_gap_with_the_coupling_eV": 8.31, "valence_top_at": "R", "conduction_bottom_at": "Γ", "valence_split_off_energy_eV": 0.032, "valence_spin_splitting_meV": 0, "valence_spin_splitting_coefficient_α_eV_Å": 0, "conduction_spin_splitting_meV": 0, "conduction_spin_splitting_coefficient_α_eV_Å": 0}, "ground_state": {"method": "r²SCAN", "program": "dft", "energy_above_hull_meV_per_atom": 0, "magnetic_order": "none"}, "notes_on_the_results": {"notes": ["Without the coupling, the valence edge at R is a threefold level. With it, the edge there is fourfold, counting spins, and a twofold level lies 32 meV lower, which is the split-off energy.", "Without the coupling, the conduction edge isn't a threefold level that lies clear of the other bands, so it gets no split-off energy."]}, "run_times": {"this_property": ["r²SCAN+SOC single point with band energies (5 atoms, 128 k-points, with a search for the band edges over many further k-points): 7 s on 4 vCPUs (AMD EPYC)."]}}